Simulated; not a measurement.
{"formula": "Cs2GaTiBr6", "space_group": "Immm", "property": "relaxed structure and formation energy", "method": {"name": "r²SCAN+U+rVV10 (U = 1.4 eV on Ti)", "program": "dft", "known_error": "On oxides and halides with a U in our tests, it missed measured formation enthalpies by 0.03 eV per atom and volumes by 2% on average. Its competing phases and elements may have used any of our builds. Put on one zero, their energies agreed within 0.13 meV per atom in nine of ten, but about one magnetic run in fifty ended in another state."}, "notes": ["A learned potential took the relaxation's first steps, and DFT finished it. No distortion of lower symmetry was looked for, except any that an order of spins or orbitals brings, so the crystal may be unstable against one.", "The hull is built from a list of measured and predicted phases of these elements, in the same method. Most of those were relaxed by a learned potential and then loosely by DFT, which in a few left the potential's cell as it was.", "The energies of the metals with a U, and of O₂, F₂ and Cl₂, each have a shift that is fitted to measured formation enthalpies.", "A label such as Br1 counts that element's sites, in the structure's order.", "Our list of phases has no other structure of this formula, so none was compared.", "Its gap is called direct or indirect in the zone of the magnetic cell, which is twice as large as the crystal's primitive cell and folds its bands.", "In our tests on five chlorides and bromides, the gap in r²SCAN with a U was up to 1.5 eV too narrow.", "r²SCAN+U+rVV10 can choose the wrong magnetic order, or give one to a crystal that really has none.", "A U can give moments to a compound with one d electron that really has none, as it does the metal SrVO₃, and VO₂, whose ions really pair.", "With a U, an order of the d orbitals can distort a crystal far more than it really does."], "caution": "Some of these results are doubtful; see the notes after them.", "structure": {"cell": {"a": 7.78, "b": 7.827, "c": 11.083}, "sites": [["Cs", "4i", 0, 0, 0.2506], ["Ga", "2b", 0, 0.5, 0.5], ["Ti", "2d", 0.5, 0, 0.5], ["Br", "4j", 0.5, 0, 0.2642], ["Br", "8n", 0.2336, 0.2645, 0]], "relaxed_in": "r²SCAN+U+rVV10 (U = 1.4 eV on Ti)", "before_relaxation": {"source": "a calculated one from the Alexandria database", "space_group": "Fm-3m", "cell": {"a": 11.282}, "sites": [["Cs", "8c", 0.25, 0.25, 0.25], ["Ga", "4a", 0, 0, 0], ["Ti", "4b", 0.5, 0.5, 0.5], ["Br", "24e", 0.2688, 0, 0]]}}, "values": {"formation_energy_eV_per_atom": -1.546, "energy_above_hull_meV_per_atom": 54, "band_gap_eV": 1.68, "gap_is_direct": false, "least_direct_gap_eV": 1.71, "density_g_per_cm3": 4.25, "volume_Å3_per_atom": 33.74, "magnetic_order": "antiferromagnetic", "kind_of_order_is_decided_in_this_method": true, "net_moment_μB_per_formula_unit": 0.0, "dimensions_of_bonding": 3, "is_polar": false, "nearest_neighbours_Å": {"Ti–Br": 2.59, "Ga–Br": 2.93, "Cs–Br": 3.89}, "neighbours": {"Cs": "12 Br (2 at 3.89, 4 at 3.91 and 6 at 3.92 Å) [CsBr₁₂ cuboctahedron]", "Ga": "6 Br at 2.93 Å [GaBr₆ octahedron]", "Ti": "6 Br (4 at 2.59 and 2 at 2.61 Å) [TiBr₆ octahedron]", "Br1": "1 Ti at 2.61 Å, 1 Ga at 2.93 Å (Ti–Br–Ga 180°) and 4 Cs (2 at 3.89 and 2 at 3.92 Å)", "Br2": "1 Ti at 2.59 Å, 1 Ga at 2.93 Å (Ti–Br–Ga 180°) and 4 Cs (2 at 3.91 and 2 at 3.92 Å)"}, "lowest_mixture_of_other_formulas": [{"formula": "Cs3Ti2Br9", "space_group": "Cmc2_1", "share_of_atoms": 0.7, "formation_energy_eV_per_atom": -1.778, "structure_is_by_analogy": true}, {"formula": "CsGaBr3", "space_group": "P2_1/c", "share_of_atoms": 0.25, "formation_energy_eV_per_atom": -1.422, "structure_is_by_analogy": true}, {"formula": "Ga", "share_of_atoms": 0.05}], "energy_above_that_mixture_meV_per_atom": 54}, "notes_on_the_results": {"notes": ["The crystal's structure is within 0.1 Å of space group Fm-3m.", "The crystal's relaxation began in space group Fm-3m with 10 atoms in the primitive cell, and didn't keep that symmetry.", "Through its 6 Br, Ga shares corners with 6 Ti. Through its 6 Br, Ti shares corners with 6 Ga. That count leaves out Cs.", "The formation energy is relative to bcc Cs, α-Ga, Ti's fitted energy and solid Br₂.", "The spins lie 7.8 Å or more apart and hardly couple, so they would be paramagnetic at all but the lowest temperatures.", "Occupations of the d shells' natural orbitals, out of 1 for each spin, with U = 1.4 eV on Ti: Ti, majority 0.99, 0.31, 0.27, 0.10, 0.09 and minority 0.25, 0.24, 0.08 × 2, 0.06.", "The electrons with a U may settle in several states, and this is the lowest that a search found in this cell. The orbitals with a U have less symmetry than the starting structure, and the atoms were free to follow."]}, "run_times": {"relaxation_and_ground_state": ["The learned potential PET-MAD, first guess at the structure, which DFT may not use (10 atoms): 9 s on 4 vCPUs (Intel Xeon).", "r²SCAN+U+rVV10 single point (10 atoms, 3×3×3 k-mesh, spin-polarised): 61 s on 4 vCPUs (Intel Xeon).", "r²SCAN+U+rVV10 search for the lowest filling of the orbitals, 3 runs (spin-polarised, light settings): from 50 s (20 atoms, 4 k-points) to 9.5 min (10 atoms, 2×2×2 k-mesh) on 4 vCPUs (Intel Xeon), summing to 17 min.", "r²SCAN+U+rVV10 single point, 10 runs: from 11 s (10 atoms, 16 k-points, light settings) to 31 s (10 atoms, 3×3×3 k-mesh, spin-polarised) on 4 vCPUs (Intel Xeon), summing to 4.1 min.", "r²SCAN+U+rVV10 single point, 3 runs (20 atoms, spin-polarised, light settings): from 6 s (16 k-points) to 14 s (15 k-points) on 16 vCPUs, summing to 30 s.", "r²SCAN+U+rVV10 relaxation (10 atoms, 3×3×3 k-mesh, spin-polarised, 5 steps): 44 s on 4 vCPUs (Intel Xeon).", "r²SCAN+U+rVV10 relaxation, 5 runs (spin-polarised): from 9 s (10 atoms, 3×3×3 k-mesh, 3 steps) to 24 s (10 atoms, 3×3×3 k-mesh, 6 steps) on 16 vCPUs, summing to 74 s.", "r²SCAN+U+rVV10 single point with band energies, 3 runs (20 atoms, 64 k-points, spin-polarised): from 37 s (bands at 17 k-points) to 82 s (bands at 61 k-points) on 16 vCPUs (Intel Xeon), summing to 2.9 min.", "Together these used 2.8 vCPU-hours."]}}